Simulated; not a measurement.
{"formula": "KH2PO4", "space_group": "P2/c", "property": "band gap", "method": {"name": "HSE06, without phonons or spin–orbit coupling, but for the values that name the coupling", "program": "dft"}, "notes": ["Coordinates of k are in the reciprocal axes of the conventional cell."], "structure": {"cell": {"a": 7.454, "b": 7.281, "c": 10.702, "beta": 135.76}, "sites": [["K", "2e", 0, 0.0143, 0.25], ["K", "2f", 0.5, 0.3282, 0.25], ["H", "4g", 0.1564, 0.295, 0.6011], ["H", "4g", 0.2874, 0.3571, 0.4474], ["P", "2e", 0, 0.5516, 0.25], ["P", "2f", 0.5, 0.8811, 0.25], ["O", "4g", 0.0419, 0.3425, 0.8895], ["O", "4g", 0.2375, 0.4171, 0.3436], ["O", "4g", 0.2768, 0.2577, 0.5918], ["O", "4g", 0.4099, 0.015, 0.8164]], "relaxed_in": "r²SCAN", "starting_structure": "a calculated one from the Materials Project"}, "values": {"band_gap_eV": 6.79, "gap_type": "direct", "valence_top_at": "Γ", "conduction_bottom_at": "Γ", "least_direct_gap_eV": 6.79, "band_gap_with_spin_orbit_eV": 6.79}, "measured": ["Measured on KH2PO4 (I-42d): band gap 7.0 eV (298 K).", "Measured on KH2PO4 (I-42d): band gap 6.95 eV (298 K).", "Measured on KH2PO4 (tetragonal paraelectric, I-42d): band gap 7.6 eV."], "ground_state": {"method": "r²SCAN", "program": "dft", "energy_above_hull_meV_per_atom": 34, "band_gap_eV": 5.65, "magnetic_order": "none"}, "notes_on_the_results": {"notes": ["The valence bands are as high at a point near k = (0.17, 0.42, −0.5), to within 0.01 eV.", "Spin–orbit coupling doesn't change the gap in r²SCAN on this structure, and so is taken not to change HSE06's.", "The remaining notes are on the crystal's structure and ground state.", "The crystal lies 34 meV per atom above another structure of this formula, a measured one (COD 1008175) in space group Fdd2."], "on_the_method": {"known_error": "In our tests on 19 crystals other than halides to which it gave over 6 eV, HSE06 missed the measured gap, mostly an edge of absorption, by 0.65 eV on average, and was usually too narrow."}}, "run_times": {"this_property": ["HSE06 single point with band energies (32 atoms, 16 k-points, bands at 5 k-points): 23 s on 16 vCPUs (AMD EPYC).", "r²SCAN+SOC single point with band energies (32 atoms, 24 k-points, with a search for the band edges over many further k-points): 16 s on 16 vCPUs (AMD EPYC).", "Together these used 10 vCPU-minutes.", "Of these, the runs added for a study of the band edges with spin–orbit coupling (methods run: r²SCAN+SOC) used 4.3 vCPU-minutes.", "A calculation may also rest on runs that weren't added for it."]}}